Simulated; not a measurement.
{"formula": "YNi2RuB", "space_group": "P4/mmm", "property": "electric field gradients and quadrupole couplings", "method": {"name": "r²SCAN", "program": "our DFT code", "known_error": "In our tests on 74 crystals, 83 quadrupole couplings of various elements lay typically 10% from the measured ones, and within 25% four times in five, though small ones can be far off."}, "notes": ["The gradients are for atoms at rest. Vzz is the tensor's principal value of largest size. A coupling is the size of eQVzz/h, for the isotope's tabulated quadrupole moment Q (Stone, IAEA, INDC(NDS)-0833, 2021).", "The gradient at Ni is less sure than the known error says. In our repeats of gradients over 0.3 × 10²¹ V/m² that passed our other checks, our DFT code's and VASP's sizes differed by over a quarter at 17 of 48 sites of Ni and 12 of 44 of Ir, against 4% of all others."], "caution": "Some of these results are doubtful; see the notes after them.", "structure": {"cell": {"a": 3.994, "c": 4.137}, "sites": [["Y", "1a", 0, 0, 0], ["Ni", "2e", 0, 0.5, 0.5], ["Ru", "1c", 0.5, 0.5, 0], ["B", "1d", 0.5, 0.5, 0.5]], "relaxed_in": "r²SCAN", "starting_structure": "a calculated one from the Alexandria database"}, "values": {"sites": {"Y": {"Vzz_1e21_V_per_m2": 4.4, "asymmetry": 0.0}, "Ni": {"Vzz_1e21_V_per_m2": 1.01, "asymmetry": 0.78, "isotope": "61Ni", "quadrupole_coupling_size_MHz": 3.95, "highest_NQR_line_MHz": 2.17}, "Ru": {"Vzz_1e21_V_per_m2": -8.21, "asymmetry": 0.0, "isotope": "101Ru", "quadrupole_coupling_size_MHz": 91.3, "highest_NQR_line_MHz": 27.4}, "B": {"Vzz_1e21_V_per_m2": -0.26, "asymmetry": 0.0, "Vzz_axis": "along c (towards a neighbouring Ru)", "isotope": "11B", "quadrupole_coupling_size_MHz": 0.252, "highest_NQR_line_MHz": 0.126}}}, "ground_state": {"method": "r²SCAN", "program": "our DFT code", "energy_above_hull_meV_per_atom": 28, "magnetic_order": "none"}, "notes_on_the_results": {"notes": ["By Löwdin's projections, B's p orbital along the axis of Vzz holds 0.93 electrons, and the two across it 0.95 each on average. These counts move charge from anions to cations, so they compare only between sites with like neighbours, and to about 0.03 electron. In our tests an imbalance of under 0.2 electron followed the gradient poorly.", "At Y, Ni and Ru, a coarser mesh of k-points may change the gradient by up to a quarter, or by 0.04 × 10²¹ V/m² where it is small."]}, "run_times": {"this_property": ["Our DFT code, r²SCAN single point with electric field gradients, 2 runs (5 atoms): 19 s (2,662 k-points) and 33 s (5,850 k-points) on 4 vCPUs (AMD EPYC).", "Our DFT code, r²SCAN single point (5 atoms, 1,296 k-points): 13 s on 4 vCPUs (AMD EPYC).", "Together these used 4.3 vCPU-minutes."]}}